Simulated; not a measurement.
{"formula": "BaFe12O19", "space_group": "P6_3/mmc", "property": "relaxed structure and ground state", "method": {"name": "LAK", "program": "VASP 6.6.1", "in_general": "The crystal is relaxed with density functional theory in VASP, a plane-wave PAW code, using LAK, a meta-GGA functional, with spin. DFT starts from a learned potential's guess (PET-MAD or PET-OMat) where that lies near the starting structure, and from the starting structure too where the guess goes far. A few collinear magnetic orders are tried wherever a moment survives, and the relaxation keeps the starting symmetry unless such an order lowers it. All this is at 0 K, for perfectly ordered crystals, without zero-point energy, spin–orbit coupling, a Hubbard U or long-range dispersion forces. VASP gives the energies, forces and stresses, and our own optimiser moves the atoms and the cell, with the stress corrected for the finite cutoff."}, "structure": {"cell": {"a": 5.933, "c": 23.346}, "sites": [["Ba", "2c", "1/3", "2/3", 0.25], ["Fe", "2a", 0, 0, 0], ["Fe", "2b", 0, 0, 0.25], ["Fe", "4f", "1/3", "2/3", 0.527], ["Fe", "4f", "1/3", "2/3", 0.6901], ["Fe", "12k", 0.1689, 0.3378, 0.1082], ["O", "4e", 0, 0, 0.1505], ["O", "4f", "1/3", "2/3", 0.0549], ["O", "6h", 0.8183, 0.6366, 0.25], ["O", "12k", 0.1571, 0.3142, 0.5518], ["O", "12k", 0.4983, -0.0034, 0.1493]], "relaxed_in": "LAK", "starting_structure": "a measured one from the Crystallography Open Database", "before_relaxation": {"space_group": "P6_3/mmc", "cell": {"a": 5.865, "c": 23.099}, "sites": [["Ba", "2c", "1/3", "2/3", 0.25], ["Fe", "2a", 0, 0, 0], ["Fe", "2b", 0, 0, 0.25], ["Fe", "4f", "1/3", "2/3", 0.528], ["Fe", "4f", "1/3", "2/3", 0.6897], ["Fe", "12k", 0.1666, 0.3332, 0.1083], ["O", "4e", 0, 0, 0.1519], ["O", "4f", "1/3", "2/3", 0.0555], ["O", "6h", 0.812, 0.624, 0.25], ["O", "12k", 0.159, 0.318, 0.5523], ["O", "12k", 0.5, 0, 0.1493]]}}, "values": {"volume_Å3_per_atom": 11.12, "density_g_per_cm3": 5.19, "formation_energy_eV_per_atom": -1.949, "band_gap_eV": 1.33, "least_direct_gap_eV": 1.75, "magnetic_order": "ferrimagnetic", "net_spin_moment_μB_per_formula_unit": 20.0, "largest_atomic_spin_moment_μB": 3.92}, "measured": ["Measured at an unlisted temperature: a = 5.865 Å and c = 23.099 Å (Collomb et al., Journal of Magnetism and Magnetic Materials, 1986; COD 1008328). The relaxed volume is 3.4% larger. In the measured cell, the relaxed fractional coordinates put every atom within 0.07 Å of its measured place."], "notes_on_the_results": {"notes": ["Relaxed BaFe₁₂O₁₉: space group P6_3/mmc, 64 atoms in the primitive cell, 11.12 Å³ per atom, 5.19 g/cm³", "Neighbours: Ba has 12 O (6 at 2.90 and 6 at 2.97 Å) [BaO₁₂ anticuboctahedron]. Fe1 and Fe4 have 6 O at 1.98 to 2.09 Å [FeO₆ octahedron, angles 80 to 99°]. Fe2 has 5 O (3 at 1.87 and 2 at 2.32 Å) [distorted FeO₅ trigonal bipyramid]. Fe3 has 4 O (3 at 1.90 and 1 at 1.91 Å) [FeO₄ tetrahedron]. Fe5 has 6 O at 1.95 to 2.13 Å [FeO₆ octahedron, angles 82 to 98°]. O1 has 4 Fe (3 at 2.00 and 1 at 2.32 Å). O2 and O4 have 4 Fe at 1.90 to 2.13 Å. O3 has 3 Fe (1 at 1.87 and 2 at 2.09 Å) and 2 Ba at 2.97 Å. O5 has 3 Fe (2 at 1.95 and 1 at 1.98 Å) and 1 Ba at 2.90 Å. The shortest Fe–Fe distance is 2.79 Å and Ba–Fe 3.43 Å.", "Formation energy: −1.949 eV per atom, from bcc Ba (space group Im-3m), ferromagnetic bcc Fe (space group Im-3m) and O₂ molecules.", "Magnetism: undecided, since a doubled cell would be over our limit of 80 atoms, and so no order that alternates from cell to cell was tried. The results here are for the lowest order that was found without doubling the cell, which is ferrimagnetic, with a net moment of 20.00 μB per formula unit (μ₀M = 0.655 T). Spins are parallel out to 3.07 Å, and opposed in all of the Fe1–Fe3 pairs at 3.48 Å and in all of the Fe3–Fe5 pairs at 3.52 Å. The moments within atomic spheres, whose radii are about 0.4 of each atom's shortest bond and so grow with it, are Fe1 3.92, Fe2 3.67, Fe3 −3.69, Fe4 −3.84, Fe5 3.86, O1 0.44, O2 0.11, O3 0.04, O4 0.10, O5 0.20 μB.", "This is the lowest state found from 11 collinear starts. On the structure relaxed from parallel spins, rougher runs with fewer k-points give the states these energies in meV per Fe, by the share of pairs that are opposed: this order (none of Fe4–Fe4 at 2.81 Å, none of Fe1–Fe5 at 3.09 Å, all of Fe1–Fe3 at 3.52 Å, all of Fe4–Fe5 at 3.56 Å and all of Fe2–Fe4 at 3.74 Å), −265; all of Fe4–Fe4 at 2.81 Å, none of Fe1–Fe5 at 3.09 Å, all of Fe1–Fe3 at 3.52 Å, all of Fe4–Fe5 at 3.56 Å and half of Fe2–Fe4 at 3.74 Å, −245; none of Fe4–Fe4 at 2.81 Å, none of Fe1–Fe5 at 3.09 Å, all of Fe1–Fe3 at 3.52 Å, all of Fe4–Fe5 at 3.56 Å and none of Fe2–Fe4 at 3.74 Å, −230; parallel, 0. With each relaxed and with the full k-points, this state lies 280 meV per Fe below parallel spins. The list leaves out further states, from −194 up.", "Band gap (LAK): 1.33 eV, from the top of the valence bands at a point near k = (0.05, 0, 0) in the majority spin to the bottom of the conduction bands at Γ in the other. At their nearest, the two edges' k-points lie 0.06 Å⁻¹ apart. The least direct gap within one spin is 1.75 eV, at Γ. Here k is in the reciprocal axes of the conventional cell."]}, "run_times": {"this_calculation": ["The learned potential PET-OMat, first guess at the structure, which DFT may not use (64 atoms): 13 s on 4 vCPUs (Intel Xeon).", "VASP, LAK single point, 14 runs (64 atoms, spin-polarised): from 18 min (9 k-points, light settings) to 2.6 h (72 k-points) on 16 vCPUs, summing to 11 h.", "VASP, LAK single point (64 atoms, 16 k-points, light settings): 83 min on 4 vCPUs (AMD EPYC).", "The learned potential PET-OMat, finite-difference Hessian to precondition DFT's relaxation, 2 runs (64 atoms): 17 to 19 s each on 4 vCPUs (AMD EPYC).", "VASP, LAK relaxation, 2 runs (64 atoms, spin-polarised): 2.1 h (16 k-points, 4 steps) and 2.4 h (9 k-points, 5 steps) on 16 vCPUs (AMD EPYC).", "VASP, LAK single point with band energies (64 atoms, 50 k-points, bands at 31 k-points, spin-polarised): 4.2 h on 32 vCPUs (AMD EPYC).", "Together these used 382 vCPU-hours."]}}